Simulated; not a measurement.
{"formula": "AlCl3", "space_group": "C2/m", "property": "relaxed structure and ground state", "method": {"name": "PBEsol", "program": "VASP 6.6.1", "in_general": "The crystal is relaxed with density functional theory in VASP, a plane-wave PAW code, using PBEsol, a GGA functional, with spin. DFT starts from a learned potential's guess (PET-MAD or PET-OMat) where that lies near the starting structure, and from the starting structure too where the guess goes far. A few collinear magnetic orders are tried wherever a moment survives, and the relaxation keeps the starting symmetry unless such an order lowers it. All this is at 0 K, for perfectly ordered crystals, without zero-point energy, spin–orbit coupling, a Hubbard U or long-range dispersion forces. VASP gives the energies, forces and stresses, and our own optimiser moves the atoms and the cell, with the stress corrected for the finite cutoff."}, "structure": {"cell": {"a": 5.934, "b": 10.276, "c": 6.621, "beta": 106.53}, "sites": [["Al", "4g", 0, 0.1666, 0], ["Cl", "4i", 0.2071, 0, 0.2095], ["Cl", "8j", 0.2539, 0.1796, 0.7907]], "relaxed_in": "PBEsol", "starting_structure": "a measured one from the Crystallography Open Database", "before_relaxation": {"space_group": "C2/m", "cell": {"a": 5.914, "b": 10.234, "c": 6.148, "beta": 108.25}, "sites": [["Al", "4g", 0, 0.1662, 0], ["Cl", "4i", 0.2147, 0, 0.2263], ["Cl", "8j", 0.2482, 0.1787, 0.7752]]}}, "values": {"volume_Å3_per_atom": 24.19, "density_g_per_cm3": 2.29, "formation_energy_eV_per_atom": -1.607, "band_gap_eV": 5.34, "least_direct_gap_eV": 5.38, "magnetic_order": "none"}, "measured": ["Measured at an unlisted temperature: a = 5.914 Å, b = 10.234 Å, c = 6.148 Å and β = 108.25° (Zhurnal Neorganicheskoi Khimii 37, 266, 1992; COD 1535669). The relaxed volume is 9.5% larger. In the measured cell, the relaxed fractional coordinates put every atom within 0.10 Å of its measured place."], "notes_on_the_results": {"notes": ["Relaxed AlCl₃: space group C2/m, 8 atoms in the primitive cell, 24.19 Å³ per atom, 2.29 g/cm³", "Neighbours: Al has 6 Cl at 2.32 Å [AlCl₆ octahedron, angles 85 to 94°]. Cl1 has 2 Al at 2.32 Å (95° apart). Cl2 has 2 Al at 2.32 Å (95° apart). The shortest Al–Al distance is 3.42 Å.", "The strongest bonds, judged by their lengths, form layers, and the shortest contact between those is Cl–Cl at 4.10 Å.", "Formation energy: −1.607 eV per atom, from fcc Al (space group Fm-3m) and Cl₂ molecules.", "Magnetism: no moments survive from a start with parallel spins.", "Band gap (PBEsol): 5.34 eV, indirect, from the zone-boundary point k = (0, 1, 0) to the zone-boundary point k = (0.5, 0.5, −0.5). The least direct gap is 5.38 eV, at the zone-boundary point k = (0, 1, 0). Here k is in the reciprocal axes of the conventional cell."]}, "run_times": {"this_calculation": ["VASP, PBEsol single point (8 atoms, 3×3×3 k-mesh, spin-polarised, light settings): 17 s on 16 vCPUs (AMD EPYC).", "The learned potential PET-OMat, finite-difference Hessian to precondition DFT's relaxation, 2 runs (8 atoms): 9 to 18 s each on 4 vCPUs.", "VASP, PBEsol relaxation, 2 runs (8 atoms): 68 s (3×3×3 k-mesh, 6 steps) and 81 s (5×5×5 k-mesh, 3 steps) on 16 vCPUs (AMD EPYC).", "VASP, PBEsol single point with band energies (8 atoms, 48 k-points, bands at 178 k-points): 58 s on 16 vCPUs (AMD EPYC).", "Together these used 62 vCPU-minutes."]}}